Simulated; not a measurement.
{"formula": "C5H3CuIN3S", "space_group": "P2_1/c", "property": "electric field gradients and quadrupole couplings", "method": {"name": "r²SCAN+rVV10", "program": "dft", "known_error": "In our tests on 74 crystals, 83 quadrupole couplings of various elements lay typically 10% from the measured ones, and within 25% four times in five, though small ones can be far off."}, "notes": ["The gradients are for atoms at rest. Vzz is the tensor's principal value of largest size. A coupling is the size of eQVzz/h, for the isotope's tabulated quadrupole moment Q (Stone, IAEA, INDC(NDS)-0833, 2021). A site's number counts its element's sites in the structure's order.", "Spin–orbit coupling is left out, which can move the gradients at and beside I. In our tests it moved some heavy elements' by next to nothing, and Bi's in Bi₂Se₃ by over half.", "Our tests had no ²H, and no ¹⁴N in a molecule. Where water or a CH₃, NH₃ or NH₄ group turns, a measured coupling is an average, and can be far smaller.", "The remaining notes are on the crystal's structure and ground state.", "r²SCAN+rVV10 puts Cu's and Ag's filled d levels too high, so such a compound's gap is typically 0.6 to 1.1 eV too narrow, and can close."], "caution": "Some of these results are doubtful; see the notes after them.", "values": {"sites": {"Cu": {"Vzz_1e21_V_per_m2": -5.97, "asymmetry": 0.51, "Vzz_axis": "at 15° to its shortest bond (to N)", "isotope": "63Cu", "quadrupole_coupling_size_MHz": 31.8, "highest_NQR_line_MHz": 16.6}, "C1": {"Vzz_1e21_V_per_m2": -2.71, "asymmetry": 0.01}, "C2": {"Vzz_1e21_V_per_m2": 2.71, "asymmetry": 0.98}, "C3": {"Vzz_1e21_V_per_m2": 2.43, "asymmetry": 0.85}, "C4": {"Vzz_1e21_V_per_m2": 2.96, "asymmetry": 0.72}, "C5": {"Vzz_1e21_V_per_m2": -2.05, "asymmetry": 0.58}, "N1": {"Vzz_1e21_V_per_m2": -3.17, "asymmetry": 0.25, "isotope": "14N", "quadrupole_coupling_size_MHz": 1.56, "highest_NQR_line_MHz": 1.27}, "N2": {"Vzz_1e21_V_per_m2": -7.22, "asymmetry": 0.39, "isotope": "14N", "quadrupole_coupling_size_MHz": 3.57, "highest_NQR_line_MHz": 3.02}, "N3": {"Vzz_1e21_V_per_m2": -9.79, "asymmetry": 0.32, "isotope": "14N", "quadrupole_coupling_size_MHz": 4.84, "highest_NQR_line_MHz": 4.02}, "H1": {"Vzz_1e21_V_per_m2": 2.78, "asymmetry": 0.08, "isotope": "2H", "quadrupole_coupling_size_MHz": 0.192, "highest_NQR_line_MHz": 0.148}, "H2": {"Vzz_1e21_V_per_m2": 2.81, "asymmetry": 0.1, "isotope": "2H", "quadrupole_coupling_size_MHz": 0.195, "highest_NQR_line_MHz": 0.151}, "H3": {"Vzz_1e21_V_per_m2": 2.81, "asymmetry": 0.07, "isotope": "2H", "quadrupole_coupling_size_MHz": 0.194, "highest_NQR_line_MHz": 0.149}, "S": {"Vzz_1e21_V_per_m2": 20.9, "asymmetry": 0.21, "isotope": "33S", "quadrupole_coupling_size_MHz": 35.0, "highest_NQR_line_MHz": 17.6}, "I": {"Vzz_1e21_V_per_m2": 112, "asymmetry": 0.13, "isotope": "127I", "quadrupole_coupling_size_MHz": 1865, "highest_NQR_line_MHz": 558}}}, "structure": {"cell": {"a": 10.358, "b": 7.543, "c": 10.98, "beta": 106.46}, "sites": [["Cu", "4e", 0.0496, 0.1494, 0.0635], ["C", "4e", 0.0647, 0.7057, 0.7293], ["C", "4e", 0.2114, 0.0744, 0.4919], ["C", "4e", 0.2622, 0.1457, 0.9392], ["C", "4e", 0.3018, 0.0051, 0.4326], ["C", "4e", 0.3529, 0.2187, 0.881], ["N", "4e", 0.0148, 0.7537, 0.8068], ["N", "4e", 0.1922, 0.2501, 0.4959], ["N", "4e", 0.3734, 0.1087, 0.3775], ["H", "4e", 0.1548, 0.5106, 0.0375], ["H", "4e", 0.2454, 0.004, 0.9397], ["H", "4e", 0.3181, 0.6369, 0.9301], ["S", "4e", 0.1359, 0.6405, 0.6211], ["I", "4e", 0.4632, 0.0516, 0.7941]], "relaxed_in": "r²SCAN+rVV10", "starting_structure": "a measured one from the Crystallography Open Database"}, "ground_state": {"method": "r²SCAN+rVV10", "program": "dft", "energy_above_hull_meV_per_atom": 345, "magnetic_order": "none"}, "notes_on_the_results": {"notes": ["By Löwdin's projections, Cu's d orbitals hold 9.72 electrons, and dxy + dx²−y² − (dxz + dyz)/2 − dz² is +0.06, with z along the axis of Vzz. These counts move charge from anions to cations, so they compare only between sites with like neighbours, and to about 0.03 electron. A positive imbalance makes Vzz more positive, but uneven p orbitals, which aren't counted, often outweigh it.", "Where the asymmetry is near 1, Vzz's sign and axis say little.", "The remaining notes are on the crystal's structure and ground state.", "Its volume ends 6% smaller than in the measured structure from which it began. The calculation leaves out thermal and zero-point expansion."]}, "run_times": {"this_property": ["r²SCAN+rVV10 single point with electric field gradients (56 atoms, 48 k-points): 33 s on 16 vCPUs (AMD EPYC).", "r²SCAN+rVV10 single point (56 atoms, 48 k-points): 52 s on 16 vCPUs (AMD EPYC).", "Together these used 23 vCPU-minutes."]}}